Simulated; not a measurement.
{"formula": "TlYMgBr6", "space_group": "P-31c", "property": "band gap", "method": {"name": "HSE06, without phonons or spin–orbit coupling, but for the values that name the coupling", "program": "dft", "known_error": "In our tests on ten halides of Tl or Pb, HSE06 without spin–orbit coupling missed the measured gap by 0.3 eV on average, either way."}, "notes": ["The change that spin–orbit coupling makes to the gap is from HSE06 made self-consistent with it.", "In our tests on five halides of Tl or Pb, HSE06's gap with the coupling was 0.4 to 1.0 eV narrower than the measured one."], "structure": {"cell": {"a": 7.089, "c": 13.919}, "sites": [["Tl", "2b", 0, 0, 0], ["Y", "2c", "1/3", "2/3", 0.25], ["Mg", "2d", "2/3", "1/3", 0.25], ["Br", "12i", 0.0122, 0.3797, 0.6365]], "relaxed_in": "r²SCAN+rVV10", "starting_structure": "a calculated one from the Alexandria database"}, "values": {"band_gap_eV": 4.48, "gap_type": "direct", "valence_top_at": "Γ", "conduction_bottom_at": "Γ", "least_direct_gap_eV": 4.48, "band_gap_with_spin_orbit_eV": 4.3, "least_direct_gap_with_spin_orbit_eV": 4.3}, "ground_state": {"method": "r²SCAN+rVV10", "program": "dft", "energy_above_hull_meV_per_atom": 35, "band_gap_eV": 3.93, "band_gap_with_spin_orbit_eV": 3.77, "magnetic_order": "none"}, "run_times": {"this_property": ["HSE06 single point with band energies (18 atoms, 12 k-points, bands at 4 k-points): 41 s on 16 vCPUs (Intel Xeon).", "HSE06 single point (18 atoms, 12 k-points): 40 s on 16 vCPUs (Intel Xeon).", "HSE06+SOC single point (18 atoms, 12 k-points): 1.7 min on 16 vCPUs (Intel Xeon).", "Together these used 49 vCPU-minutes."]}}